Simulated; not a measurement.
{"formula": "LiBa3IrO6", "space_group": "C2/c", "property": "phonon spectrum", "method": {"name": "harmonic phonons by finite displacements in r²SCAN", "program": "The DFT code for the forces and phonopy 4.13 for the interpolation, with our own scripts for the force constants and sums", "known_error": "In our tests of r²SCAN on magnetic insulators, mostly with a U, the highest optical frequency at Γ, without any longitudinal shift, was typically 1% from the measured one and at worst 35% (17 crystals), and the entropy, which lacks the spins' part, up to 22% too low (4)."}, "notes": ["The force constants are from frozen waves at 6 distinct wavevectors, on a superlattice that is at least 13 Å across.", "The LO–TO splitting is from Born charges and ε∞ found by perturbation theory with PBEsol+U, on the crystal as relaxed in PBEsol+U, with a U of 2.5 eV on Ir, so the longitudinal modes and the highest frequency are less sure than the rest.", "The sums over the modes are given whether or not the crystal survives to each temperature, and leave out anharmonicity, thermal expansion and the spins' part.", "An instability between the calculated wavevectors could be missed, as could a weak one to a uniform strain.", "The Debye temperature is that of a Debye spectrum with the same mean frequency, and can lie far from the usual one, which rests on the sound waves.", "The dispersion's lines are in the reciprocal axes of the conventional cell, and run from Γ up to the wave that doubles the primitive cell. A point with * is interpolated, which is least sure for the lowest branches, and can make a real mode imaginary. At ζ = 0 the longitudinal modes have their shift for that direction.", "Wavevectors q are in the reciprocal axes of the conventional cell.", "The values leave out spin–orbit coupling.", "The remaining notes are on the crystal's structure and ground state.", "The magnetic orders were compared without spin–orbit coupling, which is strong on Ir, and can change which is lowest.", "r²SCAN can choose the wrong magnetic order, or give one to a crystal that really has none."], "caution": "The crystal's structure or ground state is in some doubt; see the notes after the results.", "structure": {"cell": {"a": 9.511, "b": 10.145, "c": 7.099, "beta": 93.5}, "sites": [["Li", "4e", 0, 0.7359, 0.25], ["Ba", "4e", 0, 0.3941, 0.25], ["Ba", "8f", 0.1834, 0.0721, 0.3971], ["Ir", "4c", 0.25, 0.25, 0], ["O", "8f", 0.0788, 0.1591, 0.0552], ["O", "8f", 0.1312, 0.4051, 0.9096], ["O", "8f", 0.2205, 0.1845, 0.7305]], "relaxed_in": "r²SCAN", "starting_structure": "a calculated one from the Open Quantum Materials Database"}, "values": {"has_imaginary_modes": false, "highest_frequency_cm-1": 661, "optical_frequencies_at_gamma_cm-1": [81, 84, 84, 88, 88, 88, 94, 103, 108, 110, 112, 115, 115, 133, 134, 135, 137, 139, 144, 160, 161, 168, 176, 181, 183, 184, 193, 198, 222, 225, 239, 248, 253, 262, 281, 294, 294, 309, 313, 325, 329, 335, 346, 357, 357, 367, 368, 372, 383, 392, 416, 471, 482, 505, 511, 526, 529, 538, 547, 567, 573, 626, 661], "frequencies_at_zone_boundary_cm-1": {"q = (1, 0, 0)": [50, 57, 69, 77, 78, 85, 85, 88, 89, 93, 99, 104, 105, 110, 113, 117, 127, 132, 133, 145, 149, 150, 151, 159, 160, 170, 177, 177, 191, 195, 205, 221, 226, 236, 259, 266, 272, 279, 290, 294, 310, 312, 327, 334, 334, 335, 355, 363, 370, 378, 379, 386, 396, 403, 479, 480, 502, 505, 523, 546, 557, 567, 582, 628, 637, 645], "q = (1/2, 1/2, 1/2)": [55, 55, 69, 74, 76, 82, 86, 86, 87, 96, 98, 106, 108, 112, 116, 119, 130, 135, 137, 142, 145, 149, 151, 162, 162, 170, 172, 182, 192, 194, 196, 224, 226, 244, 257, 262, 273, 281, 287, 300, 304, 317, 327, 328, 337, 349, 354, 356, 365, 374, 381, 393, 394, 404, 485, 499, 501, 506, 534, 537, 545, 569, 571, 624, 637, 646], "q = (1/2, 1/2, 0)": [56, 56, 62, 65, 80, 81, 86, 88, 99, 100, 102, 103, 108, 108, 110, 112, 118, 119, 130, 131, 154, 156, 161, 162, 172, 174, 183, 184, 187, 188, 224, 226, 229, 234, 250, 251, 273, 276, 291, 301, 302, 315, 335, 337, 340, 347, 355, 356, 368, 373, 376, 379, 404, 404, 480, 488, 500, 514, 527, 536, 547, 560, 586, 614, 641, 645], "q = (0, 0, 1/2)": [58, 58, 60, 60, 83, 83, 88, 88, 100, 100, 102, 102, 108, 108, 113, 113, 119, 119, 134, 134, 151, 151, 162, 162, 177, 177, 177, 177, 185, 185, 228, 228, 232, 232, 248, 248, 277, 277, 293, 293, 314, 314, 327, 327, 352, 352, 356, 356, 367, 367, 381, 381, 402, 402, 492, 492, 514, 514, 536, 536, 552, 552, 580, 580, 645, 645], "q = (1, 0, 1/2)": [73, 73, 75, 75, 78, 78, 97, 97, 99, 99, 102, 102, 105, 105, 110, 110, 124, 124, 143, 143, 146, 146, 155, 155, 174, 174, 176, 176, 180, 180, 218, 218, 226, 226, 249, 249, 284, 284, 297, 297, 314, 314, 323, 323, 336, 336, 353, 353, 376, 376, 380, 380, 404, 404, 494, 494, 519, 519, 528, 528, 569, 569, 595, 595, 641, 641]}, "dispersion_cm-1": {"(ζ, 0, 0)": {"ζ = 0": [0, 0, 0, 81, 84, 84, 88, 88, 88, 94, 103, 108, 110, 112, 115, 116, 133, 134, 137, 137, 139, 144, 161, 164, 168, 176, 181, 183, 184, 198, 219, 225, 239, 248, 253, 253, 265, 281, 294, 294, 313, 323, 325, 329, 335, 346, 357, 357, 368, 372, 378, 383, 393, 416, 471, 488, 507, 511, 526, 529, 547, 567, 573, 611, 626, 661], "ζ = 1/2*": [33, 43, 68, 77, 79, 83, 84, 90, 94, 95, 96, 103, 105, 108, 119, 120, 120, 127, 129, 141, 143, 151, 161, 162, 173, 174, 179, 179, 191, 194, 222, 223, 228, 244, 249, 255, 268, 281, 292, 297, 302, 316, 329, 337, 341, 351, 355, 355, 365, 369, 378, 384, 398, 408, 477, 487, 501, 512, 523, 538, 547, 576, 584, 611, 633, 651], "ζ = 1": [50, 57, 69, 77, 78, 85, 85, 88, 89, 93, 99, 104, 105, 110, 113, 117, 127, 132, 133, 145, 149, 150, 151, 159, 160, 170, 177, 177, 191, 195, 205, 221, 226, 236, 259, 266, 272, 279, 290, 294, 310, 312, 327, 334, 334, 335, 355, 363, 370, 378, 379, 386, 396, 403, 479, 480, 502, 505, 523, 546, 557, 567, 582, 628, 637, 645]}, "(0, ζ, 0)": {"ζ = 0": [0, 0, 0, 81, 84, 84, 88, 88, 88, 94, 103, 108, 110, 112, 115, 115, 133, 134, 135, 137, 144, 149, 160, 168, 176, 181, 183, 184, 189, 193, 198, 222, 226, 239, 248, 253, 261, 281, 294, 296, 309, 325, 329, 334, 335, 346, 357, 358, 367, 372, 383, 386, 392, 416, 481, 482, 505, 511, 529, 538, 545, 547, 567, 620, 626, 661], "ζ = 1/2*": [33, 44, 72, 77, 79, 83, 85, 86, 92, 93, 103, 104, 104, 107, 110, 120, 124, 127, 135, 138, 148, 151, 159, 164, 173, 180, 180, 184, 185, 195, 196, 222, 227, 238, 250, 260, 272, 278, 293, 294, 308, 323, 328, 333, 336, 338, 351, 364, 370, 373, 381, 385, 395, 411, 480, 490, 493, 508, 526, 547, 549, 557, 572, 623, 631, 656], "ζ = 1": [50, 57, 69, 77, 78, 85, 85, 88, 89, 93, 99, 104, 105, 110, 113, 117, 127, 132, 133, 145, 149, 150, 151, 159, 160, 170, 177, 177, 191, 195, 205, 221, 226, 236, 259, 266, 272, 279, 290, 294, 310, 312, 327, 334, 334, 335, 355, 363, 370, 378, 379, 386, 396, 403, 479, 480, 502, 505, 523, 546, 557, 567, 582, 628, 637, 645]}, "(0, 0, ζ)": {"ζ = 0": [0, 0, 0, 81, 84, 84, 88, 88, 88, 94, 103, 108, 111, 112, 115, 115, 133, 134, 137, 139, 144, 144, 161, 165, 168, 176, 181, 183, 184, 198, 213, 225, 237, 239, 248, 253, 262, 281, 294, 294, 313, 325, 329, 334, 335, 348, 357, 357, 368, 368, 372, 383, 402, 416, 471, 496, 511, 526, 527, 529, 547, 567, 573, 581, 626, 661], "ζ = 1/4*": [31, 31, 52, 78, 79, 84, 88, 88, 91, 94, 104, 106, 108, 112, 113, 116, 126, 131, 134, 136, 146, 149, 160, 165, 171, 176, 180, 182, 183, 192, 218, 227, 235, 241, 243, 252, 268, 281, 292, 299, 305, 322, 330, 333, 340, 347, 358, 359, 365, 374, 376, 377, 401, 411, 481, 492, 516, 519, 529, 534, 547, 563, 576, 581, 631, 657], "ζ = 1/2": [58, 58, 60, 60, 83, 83, 88, 88, 100, 100, 102, 102, 108, 108, 113, 113, 119, 119, 134, 134, 151, 151, 162, 162, 177, 177, 177, 177, 185, 185, 228, 228, 232, 232, 248, 248, 277, 277, 293, 293, 314, 314, 327, 327, 352, 352, 356, 356, 367, 367, 381, 381, 402, 402, 492, 492, 514, 514, 536, 536, 552, 552, 580, 580, 645, 645]}}, "density_of_states": {"bin_width_cm-1": 40, "percent_of_modes": [1, 6, 17, 10, 11, 5, 6, 7, 9, 8, 2, 0, 6, 5, 3, 3, 2]}, "mean_frequency_cm-1": 270, "mean_frequency_by_element_cm-1": {"Li": 257, "Ba": 110, "Ir": 187, "O": 366}, "debye_temperature_of_the_mean_frequency_K": 518, "widest_gap_cm-1": 55, "branch_groups": [{"branches": 54, "range_cm-1": [0, 416], "kinetic_energy_percent": {"O": 46, "Ba": 33, "Li": 11, "Ir": 10}}, {"branches": 12, "range_cm-1": [471, 661], "kinetic_energy_percent": {"O": 94}}], "zero_point_energy_meV_per_atom": 50.2, "vibrational_free_energy_meV_per_atom": {"50 K": 50, "100 K": 47, "200 K": 34, "298 K": 11, "600 K": -97, "1000 K": -298}, "vibrational_entropy_J_per_K_mol_atoms": {"50 K": 2.4, "100 K": 7.9, "200 K": 18.1, "298 K": 25.9, "600 K": 41.8, "1000 K": 54.1}, "isochoric_heat_capacity_J_per_K_mol_atoms": {"50 K": 5.0, "100 K": 11.1, "200 K": 18.0, "298 K": 21.1, "600 K": 23.8, "1000 K": 24.5}, "isochoric_specific_heat_at_298_K_J_per_g_K": 0.328, "mean_on_site_force_constant_N_per_m": {"Li": 30, "Ba": 112, "Ir": 626, "O": 148}, "rms_displacement_along_one_axis_at_298_K_Å": {"Li": 0.155, "Ba": 0.084, "Ir": 0.064, "O": 0.096}, "rms_displacement_along_one_axis_at_0_K_Å": {"Li": 0.102, "Ba": 0.036, "Ir": 0.027, "O": 0.06}, "rms_displacement_by_axis_at_298_K_Å": {"Li": {"a": 0.155, "b": 0.146, "c": 0.162}, "Ba": {"a": 0.086, "b": 0.082, "c": 0.083}, "Ir": {"a": 0.066, "b": 0.063, "c": 0.063}, "O": {"a": 0.097, "b": 0.095, "c": 0.095}}}, "ground_state": {"method": "r²SCAN", "program": "dft", "energy_above_hull_meV_per_atom": 0, "magnetic_order": "antiferromagnetic", "kind_of_order_is_decided_in_this_method": false}, "notes_on_the_results": {"notes": ["The optical frequencies at Γ are without the shift of the longitudinal modes, which takes none above the highest.", "The zone's boundary is listed only where a wave doubles the cell. The softest mode there has 60% of its kinetic energy on Ba, 28% on Ir and 11% on O. Ba moves furthest.", "The forces are those of its calculated antiferromagnetic order at 0 K.", "The remaining notes are on the crystal's structure and ground state.", "The crystal's relaxation began in space group R-3c with 22 atoms in the primitive cell, and didn't keep that symmetry.", "Against the structure on which the magnetic orders were first compared, the lowest one's relaxation strains the crystal by up to 1.7% and shifts atoms by up to 0.14 Å.", "Without a U, the gap in r²SCAN of a compound with moments on an open d shell can be several times too narrow.", "By the formula's charges, its Ir has four 5d electrons, and in an octahedron spin–orbit coupling usually leaves such an ion with no moment (J = 0). So the real crystal may well have no moments on Ir, and no order of them. In our tests K₂OsBr₆ and Ba₂YIrO₆ kept their moments even with the coupling, though both are really non-magnetic (Warzanowski et al., doi:10.1103/PhysRevB.108.125120, 2023; and Hammerath et al., arXiv:1707.06027, 2017)."]}, "run_times": {"this_property": ["r²SCAN single point, 161 runs (spin-polarised): from 38 s to 7.7 min (both of those: 44 atoms, 96 k-points) on 16 vCPUs, summing to 10 h.", "PBEsol+U single point, 4 runs (44 atoms, spin-polarised): from 13 s (16 k-points) to 46 s (60 k-points) on 16 vCPUs (Intel Xeon), summing to 1.9 min.", "PBEsol+U search for the lowest filling of the orbitals (44 atoms, 4 k-points, spin-polarised, light settings): 12 min on 4 vCPUs (Intel Xeon).", "PBEsol+U relaxation (44 atoms, 36 k-points, spin-polarised, 7 steps): 49 s on 16 vCPUs (Intel Xeon).", "PBEsol+U single point with band energies, 3 runs (44 atoms, 60 k-points, spin-polarised): from 42 s (bands at 20 k-points) to 1.9 min (bands at 101 k-points) on 16 vCPUs (Intel Xeon), summing to 3.6 min.", "PBEsol+U DFPT permittivity and Born charges with their ground state (44 atoms, 60 k-points, further k-points of its own for the field's response, spin-polarised): 8.3 min on 16 vCPUs (Intel Xeon).", "phonopy, phonon spectrum and thermal properties from given force constants (22 atoms): 7 s on 4 vCPUs (AMD EPYC).", "phonopy, phonon density of states from given force constants (22 atoms): 4 s on 4 vCPUs (AMD EPYC).", "phonopy, phonon dispersion from given force constants (22 atoms): 2 s on 4 vCPUs (AMD EPYC).", "Together these used 166 vCPU-hours."]}}